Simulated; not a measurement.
{"formula": "Lu5Si3", "space_group": "P6_3/mcm", "property": "relaxed structure and ground state", "method": {"name": "PBE", "program": "dft", "in_general": "The crystal is relaxed with density functional theory in a plane-wave PAW code, using PBE, a GGA functional, with spin. DFT starts from a learned potential's guess (PET-MAD or PET-OMat) where that lies near the starting structure, and from the starting structure too where the guess goes far. A few collinear magnetic orders are tried wherever a moment survives, and the relaxation keeps the starting symmetry unless such an order lowers it. All this is at 0 K, for perfectly ordered crystals, without zero-point energy, spin–orbit coupling, a Hubbard U or long-range dispersion forces."}, "values": {"volume_Å3_per_atom": 22.45, "density_g_per_cm3": 8.87, "formation_energy_eV_per_atom": -0.693, "band_gap_eV": 0.0, "magnetic_order": "none"}, "structure": {"cell": {"a": 8.214, "c": 6.148}, "sites": [["Lu", "4d", "1/3", "2/3", 0], ["Lu", "6g", 0.2418, 0, 0.25], ["Si", "6g", 0.605, 0, 0.25]], "relaxed_in": "PBE", "starting_structure": "a measured one from the Crystallography Open Database", "before_relaxation": {"space_group": "P6_3/mcm", "cell": {"a": 8.2, "c": 6.142}, "sites": [["Lu", "4d", "1/3", "2/3", 0], ["Lu", "6g", 0.2412, 0, 0.25], ["Si", "6g", 0.6045, 0, 0.25]]}}, "measured": ["Measured at an unlisted temperature: a = 8.200 Å and c = 6.142 Å (Zeitschrift für Naturforschung B 59, 969, 2004; COD 7222809). The relaxed volume is 0.4% larger. In the measured cell, the relaxed fractional coordinates put every atom within 0.01 Å of its measured place."], "notes_on_the_results": {"notes": ["Relaxed Lu₅Si₃: space group P6_3/mcm, 16 atoms in the primitive cell, 22.45 Å³ per atom, 8.87 g/cm³", "Neighbours: Lu1 has 6 Si at 2.95 Å and 8 Lu (2 at 3.07 and 6 at 3.53 Å). Lu2 has 5 Si (2 at 2.83, 1 at 2.98 and 2 at 3.32 Å) and 10 Lu (2 at 3.44, 4 at 3.53 and 4 at 3.66 Å). Si has 9 Lu at 2.83 to 3.32 Å. The shortest Si–Si distance is 3.52 Å.", "Formation energy: −0.693 eV per atom, from hcp Lu (space group P6_3/mmc) and Si (space group Fd-3m).", "Magnetism: no moments. No lower state came from starting with parallel spins.", "Band gap (PBE): none, so it is a metal. The density of states at the Fermi level, averaged over about 0.1 eV, is 0.52 per eV per atom."]}, "run_times": {"this_calculation": ["The learned potential PET-MAD, first guess at the structure, which DFT may not use (16 atoms): 11 s on 4 vCPUs (AMD EPYC).", "PBE single point, 5 runs (16 atoms): from 16 s (150 k-points, light settings) to 36 s (150 k-points, spin-polarised, light settings) on 4 vCPUs (Intel Xeon), summing to 2.3 min.", "PBE relaxation (16 atoms, 150 k-points, 5 steps): 11 s on 16 vCPUs (Intel Xeon).", "PBE single point with band energies (16 atoms, 175 k-points, bands at 78 k-points): 11 s on 16 vCPUs (AMD EPYC).", "Together these used 16 vCPU-minutes."]}}